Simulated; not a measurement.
{"material": "amorphous B₅₆C₃₉H₅ at 2.531 g/cm³", "family": "covalent amorphous films", "design": {"base": "B", "second": "C", "second_percent": 39, "third": "H", "third_percent": 5, "fourth": null, "fourth_percent": 0, "packing": 92}, "nominal_atomic_percent": {"B": 56.0, "C": 39.0, "H": 5.0}, "method": "One cell of this glass, which learned potentials quenched from the melt and DFT then relaxed. One cell's values scatter about the glass's. Springs hindered gas molecules from forming while it was hot, and where there is Si they also hinder any O from bonding to C or H. The density is an input. So fast a quench leaves far more dangling bonds than a real film has, and the composition may really crystallise or unmix. VASP then calculated the cells in r²SCAN+rVV10 at one k-point, without spin. A cell counts as relaxed if no force is over 0.15 eV/Å. A learned potential proposes how the ions follow a strain or a field, and directions in which it slides are pinned. That can leave one cell's modulus a fifth too high. The moduli are Voigt's averages, an upper bound. Neighbours are counted within 0.4 Å of the sum of their covalent radii but not across four-membered rings, and their means are over the atoms other than hydrogen. The mean bond length averages each kind of bond's median, and leaves out bonds to hydrogen. The formation energy is from the elements' crystals and molecules, whose runs had their own cutoff and k-meshes, with no correction. The electrons' responses are plain r²SCAN's. The spectrum is of independent electrons on a finer mesh, with the empty bands raised by HSE06's shift. The index is at 633 nm, from ε∞ in a finite field, with that spectrum's dispersion. A defect's absorption can pull a cell's index below √ε∞.", "check_against_measurements": {"summary": "Against measurements on deposited films, at their measured densities, this method's mean error, and its root-mean-square error in a change, were: Young's modulus 15% high and 31% (9 cases, and 4 with no value); index 31% high and 76% (10 cases, and 7 with no value); dielectric constant κ 4% low and 23% (13 cases, and 1 with no value). Over amorphous materials of all sorts, they were 1% high and 2% for 50 bond lengths, and 1% high and 13% for 53 coordination numbers. The index did no better than predicting no change. No formation energy or thermal conductivity was compared.", "properties": {"Young's modulus": {"bar": "missed, with an error in a change of 31%, against a bar of 22% and 143% for predicting no change", "least_change_taken_as_resolved": "37%"}, "dielectric constant κ": {"bar": "missed, with an error in a change of 23%, against a bar of 15% and 40% for predicting no change", "least_change_taken_as_resolved": "27%"}, "mean bond length": {"bar": "missed, with an error in a change of 2.7% among films, against a bar of 2% and 22% for predicting no change", "least_change_taken_as_resolved": "4%"}, "mean coordination number": {"bar": "missed, with an error in a change of 13% (15% among films), against a bar of 10% and 69% for predicting no change", "least_change_taken_as_resolved": "17%"}}, "failed": {"refractive index": "an error in a change of 76%, against a bar of 3.5% and 18% for predicting no change"}}, "atoms_in_the_cell": {"B": 57, "C": 40, "H": 5}, "density_g_per_cm3": 2.531, "mean_coordination": 4.474, "mean_bond_length_angstrom": 1.657, "formation_energy_ev_per_atom": 0.364, "pressure_gpa": 5.605, "failures": ["It gave no elastic constants. The learned potential, which proposes the ions' moves, kept sliding into other minima."], "structure_from_the_learned_potential": {"cubic_cell_side_angstrom": 8.974, "positions_angstrom": {"B": [[5.433, 2.634, 4.704], [3.711, 5.048, 8.689], [8.749, 2.699, 6.489], [3.269, 4.42, 5.568], [0.994, 3.323, 5.523], [2.233, 5.643, 6.713], [5.203, 4.131, 3.41], [3.835, 0.372, 3.205], [4.211, 7.707, 2.751], [4.019, 6.605, 3.941], [5.726, 1.271, 0.337], [1.263, 6.229, 4.198], [1.685, 7.415, 6.811], [4.123, 0.68, 8.695], [6.002, 4.399, 5.118], [3.984, 3.412, 0.427], [8.213, 3.451, 5.065], [8.261, 8.652, 4.94], [5.514, 6.525, 2.72], [4.205, 1.858, 5.952], [6.949, 2.282, 6.776], [4.335, 8.338, 4.484], [3.344, 0.773, 4.882], [4.838, 4.669, 6.409], [4.538, 5.235, 4.771], [1.421, 2.922, 1.801], [0.052, 5.13, 2.03], [2.115, 1.061, 3.706], [8.408, 8.089, 7.888], [0.678, 2.952, 3.907], [2.629, 6.379, 2.949], [6.39, 5.726, 8.243], [6.201, 4.142, 1.307], [6.972, 0.323, 0.724], [5.171, 7.163, 1.134], [5.547, 3.091, 6.232], [2.97, 3.368, 7.876], [1.252, 7.285, 2.505], [8.243, 2.88, 0.467], [1.705, 4.871, 5.252], [3.217, 8.642, 6.27], [1.733, 0.736, 5.524], [2.983, 2.063, 0.055], [0.75, 6.573, 0.283], [4.39, 1.875, 1.06], [1.148, 8.972, 2.747], [0.836, 7.653, 5.175], [8.644, 4.616, 8.846], [7.858, 7.527, 2.246], [2.714, 8.332, 2.029], [7.953, 3.365, 7.798], [0.741, 6.088, 5.953], [7.612, 5.472, 3.751], [6.725, 2.396, 8.545], [1.727, 8.853, 8.847], [4.375, 7.011, 5.506], [8.031, 7.297, 5.916]], "C": [[3.109, 8.483, 0.441], [1.445, 4.491, 1.52], [0.887, 7.708, 8.183], [6.852, 0.758, 6.699], [1.963, 2.515, 3.173], [7.736, 4.151, 1.266], [2.664, 5.145, 1.987], [5.65, 8.066, 5.399], [8.163, 3.035, 3.547], [3.307, 7.003, 6.706], [6.965, 7.759, 4.667], [6.436, 6.999, 0.197], [4.498, 1.591, 2.546], [0.106, 0.76, 1.871], [2.281, 4.872, 8.075], [1.2, 5.056, 0.076], [4.011, 7.397, 0.137], [5.636, 0.096, 6.471], [0.068, 6.666, 1.672], [4.354, 0.545, 7.042], [5.516, 2.962, 0.466], [0.756, 0.101, 4.4], [7.231, 8.035, 8.861], [4.108, 6.73, 7.903], [7.693, 5.051, 7.692], [8.107, 5.711, 6.346], [7.552, 4.885, 5.194], [1.255, 2.002, 6.445], [1.501, 1.478, 0.03], [4.946, 5.51, 7.746], [7.76, 0.157, 2.052], [3.857, 4.744, 1.356], [8.053, 8.916, 6.579], [1.831, 2.207, 7.798], [0.397, 1.937, 1.046], [7.911, 4.265, 2.77], [3.837, 3.301, 6.539], [5.181, 5.074, 2.013], [6.953, 6.871, 3.401], [5.076, 2.576, 3.314]], "H": [[2.765, 3.147, 3.54], [0.167, 5.866, 3.772], [7.213, 0.579, 2.902], [8.961, 0.559, 6.668], [7.691, 2.128, 3.214]]}}, "structure_relaxed_by_dft": {"cubic_cell_side_angstrom": 8.974, "positions_angstrom": {"B": [[5.391, 2.479, 4.802], [3.635, 5.285, 8.78], [8.79, 2.71, 6.481], [3.238, 4.351, 5.607], [1.073, 3.267, 5.435], [2.247, 5.681, 6.777], [5.267, 4.104, 3.374], [4.059, 0.339, 3.183], [4.21, 7.637, 2.769], [4.057, 6.554, 3.957], [5.829, 1.403, 0.176], [1.411, 6.16, 4.158], [1.737, 7.494, 6.835], [4.096, 0.717, 8.692], [5.984, 4.329, 5.156], [3.882, 3.402, 0.452], [8.186, 3.396, 5.034], [8.142, 8.618, 4.963], [5.478, 6.469, 2.811], [4.166, 1.823, 5.982], [7.119, 2.197, 6.665], [4.343, 8.295, 4.529], [3.35, 0.751, 4.81], [4.816, 4.686, 6.46], [4.504, 5.15, 4.78], [1.413, 2.999, 1.761], [0.248, 5.283, 2.366], [2.481, 1.084, 3.308], [8.406, 8.043, 7.944], [0.788, 2.851, 3.859], [2.694, 6.452, 2.928], [6.356, 5.773, 8.339], [6.19, 4.118, 1.17], [6.953, 0.337, 0.698], [5.146, 7.083, 1.21], [5.454, 3.056, 6.341], [2.842, 3.36, 7.883], [1.291, 7.404, 2.57], [8.293, 2.958, 0.464], [1.681, 4.875, 5.365], [3.155, 8.637, 6.268], [1.68, 0.723, 5.426], [2.955, 2.05, 0.093], [0.733, 6.61, 0.347], [4.462, 1.838, 1.0], [1.12, 0.121, 2.813], [0.773, 7.593, 4.976], [8.581, 4.675, 8.878], [7.856, 7.541, 2.31], [2.743, 8.585, 2.131], [7.938, 3.36, 7.813], [0.862, 6.265, 5.858], [7.403, 5.384, 3.739], [6.302, 2.871, 7.96], [1.747, 8.854, 8.864], [4.342, 6.953, 5.551], [8.087, 7.161, 5.949]], "C": [[3.133, 8.531, 0.496], [1.434, 4.564, 1.561], [0.9, 7.715, 8.224], [6.843, 0.677, 6.705], [2.1, 2.557, 3.042], [7.695, 4.116, 1.258], [2.691, 5.213, 1.96], [5.634, 7.959, 5.497], [8.249, 3.037, 3.508], [3.311, 6.996, 6.746], [6.902, 7.712, 4.684], [6.438, 6.99, 0.332], [4.726, 1.567, 2.506], [0.061, 0.822, 1.928], [2.267, 4.911, 8.145], [1.122, 5.106, 0.122], [3.975, 7.363, 0.216], [5.612, 0.029, 6.515], [0.116, 6.747, 1.784], [4.303, 0.517, 7.062], [5.456, 3.008, 0.307], [0.599, 0.036, 4.399], [7.252, 8.0, 8.925], [4.102, 6.772, 7.96], [7.645, 5.08, 7.687], [7.861, 5.679, 6.358], [7.512, 4.838, 5.197], [1.234, 1.937, 6.402], [1.494, 1.443, 0.034], [4.932, 5.519, 7.809], [7.714, 0.166, 2.062], [3.858, 4.708, 1.373], [8.054, 8.813, 6.626], [1.766, 2.194, 7.756], [0.364, 1.943, 1.026], [7.982, 4.345, 2.734], [3.762, 3.277, 6.587], [5.206, 5.024, 1.99], [6.916, 6.844, 3.427], [5.195, 2.578, 3.338]], "H": [[2.871, 3.243, 3.408], [0.514, 5.466, 3.697], [7.128, 0.613, 2.88], [8.957, 0.472, 6.664], [7.652, 2.239, 3.096]]}}, "run_times": ["melt and quenches on learned NEPs in LAMMPS, and an anneal on PET-MAD-S 1.6, 6 runs (102 to 105 atoms): 5,674 to 7,021 s each on 4 vCPUs (AMD EPYC).", "r²SCAN+rVV10 relaxation in VASP, 6 runs (102 to 105 atoms): 417 to 928 s each on 16 vCPUs (AMD EPYC, Intel Xeon).", "r²SCAN response to a field in VASP, with no result: 2,824 s on 16 vCPUs (AMD EPYC).", "r²SCAN+rVV10 elastic constants in VASP, 5 runs (102 to 105 atoms): 599 to 2,448 s each on 16 vCPUs (AMD EPYC, Intel Xeon).", "HSE06 levels in VASP, 4 runs (102 to 105 atoms): 49 to 72 s each on 16 vCPUs (AMD EPYC, Intel Xeon).", "r²SCAN optical spectrum in VASP, 4 runs (102 to 105 atoms): 178 to 481 s each on 16 vCPUs (AMD EPYC, Intel Xeon).", "r²SCAN response to a field in VASP, 3 runs (102 to 105 atoms): 467 to 970 s each on 16 vCPUs (AMD EPYC, Intel Xeon).", "r²SCAN+rVV10 force constants in VASP, 3 runs (102 to 105 atoms): 472 to 587 s each on 16 vCPUs (AMD EPYC, Intel Xeon).", "r²SCAN+rVV10 elastic constants in VASP, with no result: 302 s on 16 vCPUs (Intel Xeon)."]}